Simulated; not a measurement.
{"formula": "GdN", "space_group": "Fm-3m", "property": "relaxed structure and ground state", "method": {"name": "PBE+D3", "program": "dft", "in_general": "The crystal is relaxed with density functional theory in a plane-wave PAW code, using PBE+D3, with spin. That is PBE, a GGA functional, with the D3(BJ) correction for dispersion forces. DFT starts from a learned potential's guess (PET-MAD or PET-OMat) where that lies near the starting structure, and from the starting structure too where the guess goes far. A few collinear magnetic orders are tried wherever a moment survives, and the relaxation keeps the starting symmetry unless such an order lowers it. All this is at 0 K, for perfectly ordered crystals, without zero-point energy, spin–orbit coupling or a Hubbard U."}, "structure": {"cell": {"a": 4.938}, "sites": [["Gd", "4a", 0, 0, 0], ["N", "4b", 0.5, 0.5, 0.5]], "relaxed_in": "PBE+D3", "starting_structure": "a measured one from the Crystallography Open Database", "before_relaxation": {"space_group": "Fm-3m", "cell": {"a": 4.999}, "sites": [["Gd", "4a", 0, 0, 0], ["N", "4b", 0.5, 0.5, 0.5]]}}, "values": {"volume_Å3_per_atom": 15.05, "density_g_per_cm3": 9.45, "formation_energy_eV_per_atom": -1.708, "band_gap_eV": 0.0, "magnetic_order": "ferromagnetic", "net_spin_moment_μB_per_formula_unit": 7.0, "largest_atomic_spin_moment_μB": 6.86}, "measured": ["Measured at an unlisted temperature: a = 4.999 Å (Wyckoff, Crystal Structures, volume 1, 1963; COD 9008638). The relaxed volume is 3.6% smaller."], "notes_on_the_results": {"notes": ["Relaxed GdN: space group Fm-3m, 2 atoms in the primitive cell, 15.05 Å³ per atom, 9.45 g/cm³", "Neighbours: Gd has 6 N at 2.47 Å and 12 Gd at 3.49 Å [GdN₆ octahedron]. N has 6 Gd at 2.47 Å.", "Formation energy: −1.708 eV per atom, from hcp Gd (space group P6_3/mmc, antiferromagnetic in PBE+D3, unlike the real metal) and N₂ molecules.", "Magnetism: ferromagnetic, with a net moment of 7.00 μB per formula unit (μ₀M = 2.710 T). The pairs that N bridges at over 140° are Gd–N–Gd at 4.94 Å (180°). The moments within atomic spheres, whose radii are about 0.4 of each atom's shortest bond and so grow with it, are Gd 6.86, N −0.10 μB.", "This is the lowest state found from six collinear starts. On the structure relaxed from parallel spins, rougher runs with fewer k-points give the states these energies in meV per Gd, by the share of Gd–Gd pairs that are opposed: parallel, 0; 1/3 at 3.49 Å and 1/3 at 4.94 Å, +5.4; 2/3 at 3.49 Å and none at 4.94 Å, +6.6; 7/12 at 3.49 Å and half at 4.94 Å, +9.4; half at 3.49 Å and all at 4.94 Å, +10.8. With each relaxed and with the full k-points, the best other state of short period lies 5.9 meV per Gd higher. An order that turns over less often, as with two layers up and two down, or unevenly, as with one spin in four, lies closer to parallel spins, at +5.2 meV per Gd with the full k-points, but isn't counted as the best other state. The list leaves out further states, from +9.6 up.", "Band gap (PBE+D3): none, as the valence and conduction bands overlap, by at least 0.53 eV. The density of states at the Fermi level, averaged over about 0.1 eV, is 0.04 per eV per atom. Its spin polarisation is 96%, in favour of the majority spin. It is a half-metal: the minority spin has a gap of 1.00 eV, with the Fermi level 0.91 eV above the gap's lower edge."]}, "run_times": {"this_calculation": ["PBE+D3 single point, 7 runs (spin-polarised): from 1 s (2 atoms, 7×7×7 k-mesh) to 21 s (8 atoms, 432 k-points, light settings) on 4 vCPUs, summing to 69 s.", "PBE+D3 single point (8 atoms, 2,048 k-points, spin-polarised): 14 s on 16 vCPUs (AMD EPYC).", "PBE+D3 relaxation, 3 runs (2 atoms, spin-polarised): from 8 s (14×14×14 k-mesh, 4 steps) to 16 s (19×19×19 k-mesh, 2 steps) on 4 vCPUs, summing to 33 s.", "PBE+D3 relaxation, 2 runs (spin-polarised, 5 steps): 48 s (8 atoms, 2,048 k-points) and 65 s (4 atoms, 4,096 k-points) on 16 vCPUs (AMD EPYC).", "PBE+D3 single point with band energies, 5 runs (2 atoms, 8,192 k-points, spin-polarised): from 6 s (bands at 8 k-points) to 13 s (bands at 693 k-points) on 4 vCPUs (AMD EPYC), summing to 39 s.", "s-dftd3, D3 dispersion energies at several volumes (2 atoms): 1 s on 4 vCPUs (Intel Xeon).", "Together these used 43 vCPU-minutes."]}}